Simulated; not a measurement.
{"formula": "Na2UTiO6", "space_group": "R3", "property": "refractive index and optical absorption", "method": {"name": "r²SCAN with spin–orbit coupling, by independent particles, with the shift that would give HSE06's gap without the coupling, and without excitons, local fields or phonons", "program": "dft", "known_error": "In our tests it missed 15 measured gaps of compounds of Tl, Pb or Bi by 0.4 eV on average, mostly too low, and eight refractive indices were 4% too high."}, "notes": ["Each transition is smeared by 0.1 eV, which limits how well an onset is placed.", "The remaining notes are on the crystal's structure and ground state.", "Where empty 5f levels set the gap, that in r²SCAN can be far narrower than a hybrid functional's, and we haven't tested it against measurement.", "With spin–orbit coupling a gap in r²SCAN is usually too narrow, so it needn't be nearer the real one than the gap without."], "caution": "Some of these results are doubtful; see the notes after them.", "structure": {"cell": {"a": 5.457, "c": 15.555}, "sites": [["Na", "3a", 0, 0, 0], ["Na", "3a", 0, 0, 0.2757], ["U", "3a", 0, 0, 0.4829], ["Ti", "3a", 0, 0, 0.7974], ["O", "9b", 0.0549, 0.7184, 0.4035], ["O", "9b", 0.0597, 0.3587, 0.5447]], "relaxed_in": "r²SCAN", "starting_structure": "a calculated one, made by putting other elements into a structure from the Materials Project or the Crystallography Open Database and relaxing it with the learned potential PET-OMat"}, "values": {"refractive_index_at_long_wavelengths": 1.99, "electronic_permittivity": 3.97, "refractive_index_at_589_nm": 2.05, "refractive_index_at_589_nm_by_polarisation": {"across c": 2.12, "along c": 1.89}, "birefringence_at_long_wavelengths": 0.205, "birefringence_at_589_nm": 0.234, "abbe_number": 23, "onset_of_direct_absorption_at_1_per_μm_eV": 3.74, "onset_above_band_gap_eV": 0.08, "onset_of_direct_absorption_at_10_per_μm_eV": 4.59, "direct_absorption_at_589_nm_per_μm": 0, "efficiency_of_an_ideal_solar_cell_0.5_μm_thick_by_direct_absorption_percent": 0.4}, "ground_state": {"method": "r²SCAN", "program": "dft", "energy_above_hull_meV_per_atom": 27, "magnetic_order": "none"}, "notes_on_the_results": {"notes": ["Every transition is moved up by 1.58 eV, which without the coupling would make the least direct gap 4.09 eV, as in HSE06. The coupling narrows r²SCAN's least direct gap by 0.42 eV, to 2.10 eV, which the shift makes 3.68 eV. It narrows r²SCAN's band gap by 0.39 eV, and the same change turns the 4.05 eV in HSE06 into 3.66 eV.", "Some polarisation reaches 1 per μm at 3.71 eV, and at 3.93 eV all of them do, a spread of 0.21 eV. By axis, it is first reached at 3.71 eV across c and 3.93 eV along c.", "Up to 11 eV, the mean ε₂, smoothed by 0.1 eV, has 5 peaks, of which the lowest in energy and the most prominent are 2.0 at 4.9 eV, 5.3 at 5.8 eV, 4.7 at 6.5 eV and 4.8 at 9.7 eV.", "Without the coupling, by the same functional and shift, absorption would reach 1 per μm at 4.10 eV, which is 0.05 eV above its band gap of 4.05 eV; the spread between polarisations would be 0.21 eV; the index at 589 nm would be 2.05; the Abbe number would be 24.0; a film's efficiency would be 0.0%.", "With an empty 5f shell, the real absorption can begin far under HSE06's gap. UO₃'s begins about 1 eV under it (Wei et al., Chem. Sci. 16, 6744, 2025), and uranyl salts absorb from 2.5 eV (Skrodzki et al., Sci. Rep. 8, 11629, 2018), though our HSE06 gives UO₂F₂ a gap of 5.0 eV. r²SCAN misplaces the f levels of uranium, so the transitions from or to them are unreliable."]}, "run_times": {"this_property": ["r²SCAN single point (10 atoms, 81 k-points): 5 s on 4 vCPUs (AMD EPYC 9R45).", "HSE06 single point with band energies (10 atoms, 81 k-points, bands at 5 k-points): 63 s on 16 vCPUs (Intel Xeon Platinum 8488C).", "r²SCAN+SOC single point with band energies (10 atoms, 81 k-points, with a search for the band edges over many further k-points): 15 s on 16 vCPUs (Intel Xeon).", "r²SCAN+SOC single point with independent-particle optics (10 atoms, 100 k-points, 6,400-point k-mesh for the optics, 94 empty bands): 22 min on 32 vCPUs (Intel Xeon).", "r²SCAN single point with independent-particle optics (10 atoms, 100 k-points, 6,400-point k-mesh for the optics, 87 bands): 3.1 min on 16 vCPUs (Intel Xeon).", "r²SCAN single point with independent-particle optics (10 atoms, 5×5×5 k-mesh, 87 bands, k·p interpolation between the k-points): 48 s on 4 vCPUs (Intel Xeon).", "Together these used 13 vCPU-hours."]}}